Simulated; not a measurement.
{"formula": "Cs2ZrMo3O12", "space_group": "C2/c", "property": "Bader charges", "method": {"name": "r²SCAN, with Bader's analysis of the density", "program": "our DFT code", "known_error": "In our tests on over 100 crystals, our DFT code's and VASP's mean charges of an element differed by 0.01 e in the median, and by about 0.3 e at most, in perchlorates, where our DFT code's match a calculation with all the electrons."}, "notes": ["Sites are numbered by element in the order of the structure's list, and are given only where an element's atoms differ by 0.05 e or more.", "A Bader charge is not an oxidation state: in a salt it's usually smaller, and in an alloy it also counts how the atoms share the space.", "Our own script averages the atoms' charges, and gives any maximum of the density on a bond between two like atoms of a non-metal or metalloid to those atoms.", "The remaining notes are on the crystal's structure and ground state.", "In a wide-gap oxide of Ti, V, Nb, Ta, Mo or W, the gap in r²SCAN is typically 0 to 15% below the measured edge of absorption, by our tests."], "structure": {"cell": {"a": 19.447, "b": 6.986, "c": 10.843, "beta": 105.52}, "sites": [["Cs", "8f", 0.1663, 0.4656, 0.0644], ["Zr", "4a", 0, 0, 0], ["Mo", "4e", 0, 0.6111, 0.25], ["Mo", "8f", 0.1311, 0.0966, 0.3207], ["O", "8f", 0.011, 0.2427, 0.8924], ["O", "8f", 0.074, 0.4672, 0.2684], ["O", "8f", 0.077, 0.1404, 0.4316], ["O", "8f", 0.0814, 0.0972, 0.1525], ["O", "8f", 0.1665, 0.1296, 0.8548], ["O", "8f", 0.2036, 0.2484, 0.3471]], "relaxed_in": "r²SCAN", "starting_structure": "a calculated one from the Materials Cloud three-dimensional crystals database, as copied in the data set Massive Atomic Diversity"}, "values": {"mean_charges_e": {"Cs": 0.92, "Zr": 2.76, "Mo": 2.72, "O": -1.06}, "charges_of_unlike_sites_e": {"O1": -1.17, "O2": -0.97, "O3": -1.16, "O4": -1.16, "O5": -0.96, "O6": -0.96}, "mean_basin_volumes_Å3": {"Cs": 36.9, "Zr": 10.2, "Mo": 11.0, "O": 18.2}}, "ground_state": {"method": "r²SCAN", "program": "our DFT code", "energy_above_hull_meV_per_atom": 0, "magnetic_order": "none"}, "notes_on_the_results": {"notes": ["The basins leave out 5% of the cell, where the density is under 0.001 electrons per bohr³."]}, "run_times": {"this_property": ["Our DFT code, r²SCAN single point with Bader charges (36 atoms, 72 k-points): 31 s on 16 vCPUs (AMD EPYC)."]}}